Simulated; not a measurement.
{"formula": "C15H12BrFN2O4", "space_group": "P1", "property": "band gap", "method": {"name": "HSE06, without phonons or spin–orbit coupling, but for the values that name the coupling", "program": "dft", "known_error": ""}, "notes": ["HSE06's band edges were sought on its k-mesh, at points where the ground state's bands lie at or near their edges, and where its own levels pointed to a narrower gap. So a place that symmetry doesn't fix is usually taken from those bands, and is only rough.", "Coordinates of k are in the reciprocal axes of the conventional cell."], "structure": {"cell": {"a": 5.571, "b": 7.344, "c": 9.291, "alpha": 108.16, "beta": 100.87, "gamma": 90.57}, "sites": [["C", "1a", 0, 0, 0], ["C", "1a", 0.0042, 0.2395, 0.4304], ["C", "1a", 0.0664, 0.1309, 0.1663], ["C", "1a", 0.2253, 0.3504, 0.4742], ["C", "1a", 0.2837, 0.2485, 0.2135], ["C", "1a", 0.3647, 0.3581, 0.3673], ["C", "1a", 0.4915, 0.9112, 0.476], ["C", "1a", 0.5326, 0.9943, 0.6355], ["C", "1a", 0.6659, 0.8009, 0.407], ["C", "1a", 0.7508, 0.9686, 0.7268], ["C", "1a", 0.7871, 0.0609, 0.8989], ["C", "1a", 0.8848, 0.7783, 0.4978], ["C", "1a", 0.9285, 0.8635, 0.6574], ["C", "1a", 0.9259, 0.13, 0.2757], ["C", "1a", 0.9381, 0.7918, 0.9892], ["H", "1a", 0.101, 0.8447, 0.7254], ["H", "1a", 0.1596, 0.0038, 0.9487], ["H", "1a", 0.3215, 0.9312, 0.4059], ["H", "1a", 0.3925, 0.2547, 0.1297], ["H", "1a", 0.3955, 0.0787, 0.6891], ["H", "1a", 0.5346, 0.4475, 0.403], ["H", "1a", 0.6303, 0.7321, 0.2828], ["H", "1a", 0.755, 0.0415, 0.2424], ["H", "1a", 0.7813, 0.7741, 0.0387], ["H", "1a", 0.9123, 0.6941, 0.8709], ["H", "1a", 0.8965, 0.2351, 0.5152], ["H", "1a", 1.0222, 0.6943, 0.4446], ["O", "1a", 0.0121, 0.3312, 0.8952], ["O", "1a", 0.119, 0.6638, 0.1807], ["O", "1a", 0.3511, 0.7386, 0.0421], ["O", "1a", 0.6821, 0.3856, 0.9898], ["N", "1a", 0.1528, 0.7252, 0.0781], ["N", "1a", 0.8298, 0.2817, 0.9325], ["Br", "1a", 0.3452, 0.4917, 0.6861], ["F", "1a", 0.5743, 0.0393, 0.9471]], "relaxed_in": "r²SCAN+rVV10", "starting_structure": "a measured one from the Crystallography Open Database"}, "values": {"band_gap_eV": 3.91, "gap_type": "indirect", "valence_top_at": "near k = (0.08, 0.07, 0.1)", "conduction_bottom_at": "zone-boundary point k = (0.5, 0.5, −0.5)", "least_direct_gap_eV": 3.94, "least_direct_gap_at": "zone-boundary point k = (0.5, 0.5, −0.5)", "band_gap_with_spin_orbit_eV": 3.9}, "ground_state": {"method": "r²SCAN+rVV10", "program": "dft", "energy_above_hull_meV_per_atom": 450, "band_gap_eV": 2.91, "magnetic_order": "none"}, "notes_on_the_results": {"notes": ["The gap with spin–orbit coupling is HSE06's, less the 0.01 eV that the coupling takes from the gap in r²SCAN on this structure."]}, "run_times": {"this_property": ["HSE06 single point with band energies (35 atoms, 30 k-points, bands at 7 k-points): 46 s on 16 vCPUs (AMD EPYC).", "r²SCAN single point, 2 runs (35 atoms): 8 s (30 k-points) and 26 s (120 k-points) on 16 vCPUs (AMD EPYC).", "r²SCAN single point with band energies, 3 runs (35 atoms, 30 k-points): from 9 s (bands at 15 k-points) to 19 s (bands at 113 k-points) on 16 vCPUs (AMD EPYC), summing to 42 s.", "r²SCAN+SOC single point with band energies (35 atoms, 30 k-points, with a search for the band edges over many further k-points): 85 s on 16 vCPUs (AMD EPYC).", "Together these used 55 vCPU-minutes.", "Of these, the runs added for a study of the band edges with spin–orbit coupling (methods run: r²SCAN, r²SCAN+SOC) used 43 vCPU-minutes.", "A calculation may also rest on runs that weren't added for it."]}}